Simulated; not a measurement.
{"formula": "NiRhP", "space_group": "P4/nmm", "property": "vacancy", "of": {"defect": "Ni vacancy", "charge": 0}, "method": {"name": "r²SCAN supercell, relaxed in a fixed cell", "program": "dft", "known_error": "In 25 pure metals the vacancy's energy was 0.3 eV from the measured one on average and up to 1.1 eV off; no alloy or metallic compound was checked, and of magnetic compounds only two oxides, whose O vacancies were 0.3 and 0.9 eV too high."}, "notes": ["It is in a supercell of 60 atoms that repeats every 9.7 Å.", "In the compound the chemical potential of Ni is at most its element's, and wherever it is lower, the vacancy costs less by as much."], "structure": {"origin_choice": 2, "cell": {"a": 3.491, "c": 5.833}, "sites": [["Ni", "2a", 0.75, 0.25, 0], ["Rh", "2c", 0.25, 0.25, 0.3682], ["P", "2c", 0.25, 0.25, 0.753]], "relaxed_in": "r²SCAN", "starting_structure": "a calculated one from the Materials Project"}, "values": {"formation_energy_with_its_atom_put_in_its_element_eV": 0.61, "the_same_with_no_atom_moved_eV": 0.84, "element_as": "ferromagnetic fcc Ni (space group Fm-3m)", "change_of_net_moment_muB": 0.0}, "ground_state": {"method": "r²SCAN", "program": "dft", "energy_above_hull_meV_per_atom": 0, "magnetic_order": "none"}, "notes_on_the_results": {"notes": ["Relaxing moves the nearest atoms: 4 P by 0.03 Å inwards; 4 Ni by 0.09 Å inwards.", "A learned potential (PET-OMat) gave DFT its first guess, and found no other low minimum by pushing the atoms around this vacancy."]}, "run_times": {"this_property": ["The learned potential PET-OMat, relaxations of a supercell with a vacancy (59 atoms, 1 defect position): 35 s on 16 vCPUs (AMD EPYC).", "r²SCAN relaxation in a fixed cell, 2 runs (3×3×3 k-mesh, 4 steps): 30 s (59 atoms) and 46 s (60 atoms) on 16 vCPUs (Intel Xeon).", "r²SCAN single point, 4 runs (59 atoms): from 28 s (3×3×3 k-mesh) to 1.9 min (192 k-points) on 16 vCPUs, summing to 4.4 min.", "r²SCAN single point, 2 runs (6 atoms): 5 s (270 k-points) and 18 s (1,920 k-points) on 4 vCPUs (AMD EPYC).", "Together these used 1.7 vCPU-hours.", "Its runs, timed or not, include those on the perfect crystal, but not any shared ones behind its element's energy."]}}